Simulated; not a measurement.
{"material": "amorphous Al₇₁Si₂₉ oxide", "family": "silicate glasses and oxynitrides", "design": {"base": "Al", "second": "Si", "second_percent": 29, "third": null, "third_percent": 0, "fourth": null, "fourth_percent": 0, "nitrogen": 0}, "nominal_atomic_percent": {"Al": 26.84, "O": 62.19, "Si": 10.96}, "method": "One cell of this glass, which learned potentials quenched from the melt and DFT then relaxed. One cell's values scatter about the glass's. Springs kept the hot anions from pairing. So fast a quench leaves more disorder than a real glass has, and the composition may really crystallise or unmix. VASP then calculated the cells in r²SCAN+rVV10 at one k-point, without spin. A cell counts as relaxed if no force is over 0.15 eV/Å. A learned potential proposes how the ions follow a strain or a field, and directions in which it slides are pinned. That can leave one cell's modulus a fifth too high. The moduli are Voigt's averages, an upper bound. Neighbours are counted within 1.32 times the cation's usual distance to its three nearest anions, and their means are over the cations. The mean bond length averages each kind of bond's median. The formation energy is from the elements' crystals and molecules, whose runs had their own cutoff and k-meshes, with no correction. The electrons' responses are plain r²SCAN's. The spectrum is of independent electrons on a finer mesh, with the empty bands raised by HSE06's shift. Tauc's line is fitted where α is 30,000 to 200,000 per cm, and no gap is given where it ends well below the cells' lowest transitions. The index is at 633 nm, from ε∞ in a finite field, with that spectrum's dispersion.", "check_against_measurements": {"summary": "Against measurements on dense films and bulk glasses of oxides and oxynitrides, this method's mean error, and its root-mean-square error in a change, were: density 1% low and 5% (45 cases); Young's modulus 18% low and 21% (29 cases); index 1% high and 3% (34 cases); dielectric constant κ 3% low and 37% (76 cases); Tauc gap 13% low and 23% (31 cases, and 1 with no value). Over amorphous materials of all sorts, they were 1% high and 2% for 50 bond lengths, and 1% high and 13% for 53 coordination numbers. No formation energy or thermal conductivity was compared.", "properties": {"density": {"bar": "met", "least_change_taken_as_resolved": "12%"}, "Young's modulus": {"bar": "missed, with an error in a change of 21% (23% among films), against a bar of 11% and 64% for predicting no change", "least_change_taken_as_resolved": "26%"}, "refractive index": {"bar": "missed, with an error in a change of 4.1% among films, against a bar of 3.5% and 19% for predicting no change", "least_change_taken_as_resolved": "7%"}, "dielectric constant κ": {"bar": "missed, with an error in a change of 37% (45% among films), against a bar of 15% and 90% for predicting no change", "least_change_taken_as_resolved": "45%"}, "Tauc gap": {"bar": "missed, with an error in a change of 23%, against a bar of 9% and 39% for predicting no change", "least_change_taken_as_resolved": "26%"}, "mean bond length": {"bar": "missed, with an error in a change of 2.7% among films, against a bar of 2% and 22% for predicting no change", "least_change_taken_as_resolved": "4%"}, "mean coordination number": {"bar": "missed, with an error in a change of 13% (15% among films), against a bar of 10% and 69% for predicting no change", "least_change_taken_as_resolved": "17%"}}}, "atoms_in_the_cell": {"Al": 28, "O": 64, "Si": 11}, "density_g_per_cm3": 3.051, "youngs_modulus_gpa": 127.714, "mean_coordination": 4.564, "mean_bond_length_angstrom": 1.784, "formation_energy_ev_per_atom": -3.121, "bulk_modulus_gpa": 93.313, "shear_modulus_gpa": 50.207, "failures": [], "structure_from_the_learned_potential": {"cubic_cell_side_angstrom": 10.453, "positions_angstrom": {"Al": [[4.761, 3.975, 2.266], [8.587, 5.275, 6.898], [8.469, 2.741, 9.029], [5.913, 9.05, 7.789], [0.463, 2.684, 3.266], [10.104, 1.271, 0.447], [9.783, 0.293, 3.957], [3.443, 3.244, 4.879], [1.067, 6.528, 5.948], [5.71, 8.905, 0.519], [9.175, 7.725, 4.075], [4.976, 6.792, 2.849], [10.028, 8.469, 1.566], [1.392, 8.761, 7.356], [8.82, 8.305, 6.712], [7.466, 6.316, 1.852], [4.088, 2.103, 9.543], [2.717, 9.093, 1.948], [8.888, 6.506, 9.549], [6.265, 3.482, 5.29], [8.199, 9.655, 10.385], [4.609, 1.38, 6.642], [10.4, 0.664, 7.548], [3.169, 7.821, 4.567], [1.08, 2.681, 9.102], [9.955, 4.681, 0.904], [3.529, 3.937, 7.635], [6.417, 6.619, 5.202]], "O": [[6.829, 10.174, 1.197], [4.509, 3.818, 9.355], [9.763, 9.175, 3.319], [9.239, 1.508, 2.842], [0.519, 2.516, 7.359], [6.554, 5.974, 3.367], [9.674, 10.105, 0.894], [6.679, 9.094, 9.449], [3.744, 2.781, 1.596], [6.93, 2.32, 1.853], [0.954, 2.044, 1.643], [8.691, 4.211, 8.187], [6.091, 7.463, 1.457], [7.795, 7.75, 5.15], [1.894, 4.315, 8.755], [1.057, 6.788, 7.806], [4.753, 6.972, 4.702], [0.058, 5.769, 9.925], [10.356, 3.085, 4.859], [5.8, 4.738, 1.078], [5.311, 1.165, 10.292], [3.354, 1.443, 5.213], [10.068, 9.302, 7.585], [6.173, 5.742, 9.059], [4.571, 7.851, 8.744], [2.214, 9.098, 8.843], [4.726, 3.339, 6.291], [2.911, 0.348, 1.864], [9.019, 7.021, 2.479], [2.328, 7.824, 6.13], [9.996, 3.094, 10.222], [8.172, 1.147, 10.176], [8.642, 1.441, 7.69], [3.702, 5.428, 2.506], [7.596, 3.087, 4.26], [7.059, 5.058, 5.947], [8.938, 0.435, 5.439], [1.876, 6.251, 4.232], [1.017, 5.085, 1.822], [3.507, 2.073, 7.901], [0.975, 0.991, 4.076], [6.922, 3.146, 9.785], [3.984, 5.621, 7.445], [6.459, 1.634, 6.148], [8.616, 6.853, 7.792], [1.434, 0.036, 6.497], [2.445, 1.993, 10.147], [2.622, 6.642, 9.91], [2.265, 3.944, 6.13], [2.14, 3.634, 3.582], [8.923, 8.022, 0.014], [10.152, 7.589, 5.542], [10.361, 5.093, 6.286], [7.459, 9.627, 6.996], [3.91, 8.871, 0.435], [2.614, 9.499, 4.26], [6.03, 7.368, 6.957], [3.712, 7.983, 2.816], [4.966, 3.549, 3.951], [4.81, 10.227, 7.224], [8.309, 5.483, 0.482], [1.274, 8.308, 1.489], [9.296, 3.821, 2.352], [0.338, 1.005, 9.258]], "Si": [[2.552, 1.765, 1.321], [8.165, 2.748, 2.854], [0.629, 3.612, 6.15], [5.921, 4.397, 9.956], [1.449, 5.881, 9.085], [3.19, 8.141, 9.612], [5.159, 6.493, 8.008], [7.764, 0.719, 6.506], [6.723, 1.313, 0.587], [2.131, 0.336, 5.032], [2.117, 5.207, 2.964]]}}, "structure_relaxed_by_dft": {"cubic_cell_side_angstrom": 10.436, "positions_angstrom": {"Al": [[4.767, 3.967, 2.266], [8.566, 5.264, 6.888], [8.466, 2.716, 9.014], [5.902, 9.037, 7.781], [0.457, 2.702, 3.256], [10.086, 1.271, 0.465], [9.762, 0.295, 3.932], [3.432, 3.245, 4.873], [1.079, 6.516, 5.934], [5.708, 8.902, 0.52], [9.177, 7.709, 4.073], [4.98, 6.785, 2.842], [10.019, 8.448, 1.564], [1.383, 8.736, 7.345], [8.801, 8.287, 6.705], [7.46, 6.308, 1.846], [4.073, 2.079, 9.515], [2.714, 9.083, 1.961], [8.876, 6.504, 9.54], [6.249, 3.479, 5.29], [8.198, 9.647, 10.37], [4.587, 1.379, 6.63], [10.389, 0.656, 7.547], [3.169, 7.812, 4.558], [1.08, 2.671, 9.089], [9.936, 4.673, 0.896], [3.515, 3.931, 7.624], [6.409, 6.615, 5.193]], "O": [[6.825, 10.168, 1.201], [4.507, 3.791, 9.326], [9.766, 9.153, 3.31], [9.21, 1.5, 2.811], [0.52, 2.506, 7.346], [6.55, 5.96, 3.361], [9.67, 10.084, 0.903], [6.68, 9.09, 9.434], [3.756, 2.775, 1.588], [6.897, 2.331, 1.855], [0.95, 2.055, 1.643], [8.668, 4.17, 8.148], [6.09, 7.454, 1.449], [7.794, 7.731, 5.145], [1.894, 4.304, 8.744], [1.067, 6.777, 7.792], [4.75, 6.964, 4.698], [0.056, 5.76, 9.906], [10.329, 3.087, 4.848], [5.793, 4.729, 1.071], [5.302, 1.145, 10.254], [3.342, 1.442, 5.198], [10.048, 9.284, 7.578], [6.167, 5.724, 9.035], [4.567, 7.845, 8.738], [2.202, 9.086, 8.834], [4.706, 3.329, 6.289], [2.899, 0.353, 1.881], [9.014, 7.002, 2.477], [2.336, 7.818, 6.122], [9.981, 3.097, 10.207], [8.175, 1.152, 10.173], [8.629, 1.42, 7.677], [3.703, 5.42, 2.495], [7.578, 3.067, 4.265], [7.036, 5.051, 5.944], [8.906, 0.432, 5.405], [1.88, 6.246, 4.222], [1.012, 5.076, 1.813], [3.471, 2.064, 7.882], [0.963, 1.001, 4.06], [6.917, 3.122, 9.776], [3.966, 5.613, 7.436], [6.437, 1.635, 6.147], [8.602, 6.835, 7.789], [1.422, 0.034, 6.481], [2.438, 1.99, 10.137], [2.63, 6.628, 9.905], [2.252, 3.949, 6.116], [2.138, 3.628, 3.574], [8.913, 8.011, 0.023], [10.151, 7.588, 5.543], [10.336, 5.095, 6.28], [7.443, 9.602, 6.977], [3.91, 8.875, 0.441], [2.593, 9.481, 4.237], [6.022, 7.362, 6.944], [3.719, 7.975, 2.812], [4.955, 3.556, 3.953], [4.798, 10.212, 7.211], [8.293, 5.471, 0.476], [1.285, 8.283, 1.477], [9.285, 3.816, 2.352], [0.33, 1.006, 9.253]], "Si": [[2.549, 1.771, 1.328], [8.142, 2.745, 2.851], [0.616, 3.611, 6.143], [5.915, 4.381, 9.934], [1.454, 5.872, 9.074], [3.185, 8.137, 9.61], [5.146, 6.484, 7.992], [7.746, 0.711, 6.487], [6.711, 1.325, 0.578], [2.115, 0.339, 5.015], [2.119, 5.203, 2.95]]}}, "run_times": ["melt and quench on the learned potential PET-MAD-S 1.6, 2 runs (98 atoms): 3,080 to 6,019 s each on 4 vCPUs (AMD EPYC, Intel Xeon).", "r²SCAN+rVV10 relaxation in VASP, 6 runs (98 to 103 atoms): 172 to 508 s each on 16 vCPUs (AMD EPYC, Intel Xeon).", "r²SCAN response to a field in VASP, 4 runs (98 to 103 atoms): 371 to 885 s each on 16 vCPUs (AMD EPYC, Intel Xeon).", "r²SCAN+rVV10 force constants in VASP, 4 runs (98 to 103 atoms): 312 to 561 s each on 16 vCPUs (AMD EPYC, Intel Xeon).", "r²SCAN+rVV10 elastic constants in VASP, 5 runs (98 to 103 atoms): 598 to 781 s each on 16 vCPUs (AMD EPYC, Intel Xeon).", "HSE06 levels in VASP, 4 runs (98 to 103 atoms): 103 to 508 s each on 16 vCPUs (AMD EPYC, Intel Xeon).", "r²SCAN optical spectrum in VASP, 4 runs (98 to 103 atoms): 369 to 544 s each on 16 vCPUs (AMD EPYC, Intel Xeon).", "melt and quench on the learned potential PET-MAD-S 1.6 (with VASP's single points, to correct its pressure), 4 runs (98 to 103 atoms): 3,840 to 7,487 s each on 4 vCPUs (AMD EPYC, Intel Xeon).", "r²SCAN+rVV10 elastic constants in VASP, with no result: 821 s on 16 vCPUs (AMD EPYC)."]}